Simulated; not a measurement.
{"formula": "BaPtS6", "space_group": "P-1", "property": "relaxed structure and formation energy", "method": {"name": "r²SCAN+rVV10", "program": "dft"}, "notes": ["DFT took every step of the relaxation. No distortion of lower symmetry was looked for, except any that an order of spins or orbitals brings, so the crystal may be unstable against one.", "The values with spin–orbit coupling rest on a further run, with no atom moved. All the others leave it out.", "The hull is built from a list of measured and predicted phases of these elements, in the same method. Most of those were relaxed by a learned potential and then loosely by DFT, which in a few left the potential's cell as it was.", "In our tests the cohesive energies of 22 transition metals missed by 0.4 eV per atom on average, and a compound carries its elements' errors in proportion.", "A label such as S1 counts that element's sites, in the structure's order.", "The formation energy is relative to bcc Ba, fcc Pt and orthorhombic S₈.", "Our list of phases has no other structure of this formula, so none was compared.", "The gap in r²SCAN+rVV10 is typically 20 to 30% too narrow, by our tests."], "caution": "Some of these results are doubtful; see the notes after them.", "values": {"formation_energy_eV_per_atom": -0.656, "energy_above_hull_meV_per_atom": 171, "cohesive_energy_eV_per_atom": 4.01, "band_gap_eV": 1.58, "gap_is_direct": false, "least_direct_gap_eV": 1.68, "density_g_per_cm3": 3.74, "volume_Å3_per_atom": 29.09, "magnetic_order": "none", "formation_energy_with_spin_orbit_eV_per_atom": -0.648, "band_gap_with_spin_orbit_eV": 1.59, "least_direct_gap_with_spin_orbit_eV": 1.67, "dimensions_of_bonding": 3, "is_polar": false, "nearest_neighbours_Å": {"S–S": 2.04, "Pt–S": 2.34, "Ba–S": 3.11}, "neighbours": {"Ba": "8 S (2 at 3.11, 2 at 3.17 and 4 at 3.24 Å)", "Pt": "4 S (2 at 2.34 and 2 at 2.35 Å) [PtS₄ square]", "S1": "1 S at 2.13 Å, 1 Pt at 2.35 Å (S–S–Pt 103°) and 2 Ba at 3.11 and 3.17 Å", "S2": "2 S at 2.04 and 2.14 Å (101° apart)", "S3": "1 S at 2.04 Å, 1 Pt at 2.34 Å (S–S–Pt 108°) and 2 Ba at 3.24 Å"}, "shortest_distances_of_other_pairs_Å": {"Ba–Pt": 3.74}, "lowest_mixture_of_other_formulas": [{"formula": "BaS3", "space_group": "P-42_1m", "share_of_atoms": 0.5, "formation_energy_eV_per_atom": -1.321, "structure_is_from": "the Materials Project"}, {"formula": "PtS2", "space_group": "P-3m1", "share_of_atoms": 0.375, "formation_energy_eV_per_atom": -0.444, "structure_is_from": "the Materials Project"}, {"formula": "S", "share_of_atoms": 0.125}], "energy_above_that_mixture_meV_per_atom": 171, "lower_form_from_a_second_start": {"space_group": "P-1", "cell": {"a": 5.959, "b": 5.61, "c": 7.261, "alpha": 113.83, "beta": 76.3, "gamma": 100.14}, "sites": [["Ba", "1a", 0, 0, 0], ["Pt", "1e", 0.5, 0.5, 0], ["S", "2i", 0.1478, 0.6381, 0.2068], ["S", "2i", 0.1439, 0.6408, 0.4897], ["S", "2i", 0.5125, 0.8219, 0.8686]]}}, "structure": {"cell": {"a": 5.566, "b": 5.915, "c": 7.54, "alpha": 107.57, "beta": 92.99, "gamma": 98.62}, "sites": [["Ba", "1a", 0, 0, 0], ["Pt", "1e", 0.5, 0.5, 0], ["S", "2i", 0.1267, 0.5593, 0.1222], ["S", "2i", 0.3304, 0.5397, 0.5507], ["S", "2i", 0.448, 0.7503, 0.8179]], "relaxed_in": "r²SCAN+rVV10", "before_relaxation": {"source": "a calculated one from the Alexandria database", "space_group": "P-1", "cell": {"a": 5.653, "b": 6.019, "c": 7.858, "alpha": 109.79, "beta": 93.26, "gamma": 97.72}, "sites": [["Ba", "1a", 0, 0, 0], ["Pt", "1e", 0.5, 0.5, 0], ["S", "2i", 0.1292, 0.5629, 0.1174], ["S", "2i", 0.333, 0.5344, 0.5547], ["S", "2i", 0.4456, 0.7372, 0.8201]]}}, "notes_on_the_results": {"notes": ["Through its 8 S, Ba shares edges with 4 Ba and 4 Pt. Through its 4 S, Pt shares edges with 4 Ba.", "Started from a learned potential's guess instead, DFT relaxes the crystal into another form, with space group P-1 and 26.86 Å³ per atom, which is 18 meV per atom lower, and which the energy above the hull doesn't count.", "Neighbours in that form: Ba has 10 S at 3.14 to 3.41 Å [2 more S at 4.04 Å]. Pt has 4 S (2 at 2.32 and 2 at 2.34 Å) [PtS₄ square]. S1 has 1 S at 2.04 Å, 1 Pt at 2.32 Å (S–S–Pt 108°) and 2 Ba at 3.30 and 3.32 Å. S2 has 2 S at 2.04 and 2.14 Å (100° apart) and 1 Ba at 3.41 Å. S3 has 1 S at 2.13 Å, 1 Pt at 2.34 Å (S–S–Pt 104°) and 2 Ba at 3.14 and 3.19 Å. The shortest Ba–Pt distance is 3.72 Å.", "The other values and the later notes are of the crystal, and not of that form.", "No moments survive from a start with parallel spins.", "The band gap is indirect, from a point near k = (0.41, 0.34, −0.47) to a point near k = (0.3, −0.26, 0.19). The least direct gap lies at a point near k = (0.14, 0.21, −0.52). Here k is in the reciprocal axes of the conventional cell."], "on_the_method": {"known_error": "On compounds with a large volume per atom in our tests, it missed measured formation enthalpies by 0.06 eV per atom and volumes by 1.7% on average. Its competing phases and elements may have used any of our builds. Put on one zero, their energies agreed within 0.13 meV per atom in nine of ten, but about one magnetic run in fifty ended in another state."}}, "run_times": {"relaxation_and_ground_state": ["The learned potential PET-MAD, first guess at the structure, which DFT may not use (8 atoms): 15 s on 4 vCPUs (AMD EPYC).", "r²SCAN+rVV10 single point, 3 runs (8 atoms): from 7 s (36 k-points) to 14 s (45 k-points, spin-polarised) on 4 vCPUs (AMD EPYC), summing to 34 s.", "r²SCAN+rVV10 single point, 2 runs (8 atoms): 8 s (200 k-points) and 8 s (196 k-points) on 16 vCPUs (AMD EPYC).", "r²SCAN+rVV10 relaxation, 3 runs (8 atoms): from 8 s (32 k-points, 5 steps) to 11 s (45 k-points, 7 steps) on 16 vCPUs (AMD EPYC), summing to 30 s.", "r²SCAN+rVV10 single point with band energies, 3 runs (8 atoms, 45 k-points): from 7 s (bands at 186 k-points) to 10 s (bands at 105 k-points) on 16 vCPUs (AMD EPYC), summing to 26 s.", "r²SCAN+rVV10+SOC single point with band energies (8 atoms, 36 k-points, bands at 16 k-points): 8 s on 16 vCPUs (AMD EPYC).", "Together these used 25 vCPU-minutes."]}}